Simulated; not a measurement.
{"formula": "Zr2RhGe2", "space_group": "C2/m", "property": "orbital make-up of the electronic states", "method": {"name": "r²SCAN, with Löwdin's projections of the states", "program": "our DFT code", "known_error": "In our tests on 61 crystals, our DFT code and VASP agreed within 0.05 eV on a centre and 1 point on a share nine times in ten, but another choice of orbitals often changes a share by 10 to 60% of itself, and typically moves a centre by 0.1 eV, or by 0.3 for an early metal's d and 0.7 for a metal's p."}, "notes": ["Our DFT code projects the states on free atoms' orbitals, made orthogonal by Löwdin's method, and our own script averages over energy, so counts and shares are approximate.", "A shell's centre is the mean energy of the middle 80% of its filled states, over all its element's atoms, and its marks are the means around their 10% and 90% points. Its count includes its share of the bonds, so a formally empty shell has one too.", "Energies are from the Fermi level, and states are counted down to −12 eV, or −17 for Zr 4d, Ge 4s and Ge 4p. A shell may have gaps between its marks, so its centre is a mean and needn't be a level. Weight in a distant band can pull a mark far out, and the centre too.", "Densities of states are of both spins, and are converged to about 5%, except beside narrow peaks and in dips. Those at the Fermi level are averaged over about 0.1 eV, so beside a steep edge they take in its tail.", "The rest of the states lies in shells that aren't named, such as most elements' outer s, or in no orbital, as between the atoms. Most metals' empty p shells aren't projected on, so their neighbours' counts and shares take in part of that weight."], "values": {"filled_shells": {"Zr 4d": {"electrons_per_atom": 3.0, "centre_eV": -2.25, "lower_mark_eV": -6.3, "upper_mark_eV": -0.4}, "Rh 4d": {"electrons_per_atom": 8.4, "centre_eV": -3.07, "lower_mark_eV": -5.0, "upper_mark_eV": -1.2}, "Ge 4s": {"electrons_per_atom": 1.3, "centre_eV": -9.49, "lower_mark_eV": -11.1, "upper_mark_eV": -5.5}, "Ge 4p": {"electrons_per_atom": 2.9, "centre_eV": -3.59, "lower_mark_eV": -6.3, "upper_mark_eV": -1.2}}, "states_at_the_fermi_level_per_eV_per_atom": 0.42, "mean_states_per_eV_per_atom_in_ranges_from_the_fermi_level": {"−1.5 to 0 eV": 0.59, "−0.3 to 0 eV": 0.48, "0 to 0.3 eV": 0.53, "0 to 1.5 eV": 0.47}, "shares_at_the_fermi_level_percent": {"Zr 4d": 59, "Rh 4d": 22, "Ge 4p": 13, "Ge 4s": 1, "the rest": 4}, "states_at_the_fermi_level_per_eV_per_atom_of_its_element": {"Zr 4d": 0.62, "Rh 4d": 0.47, "Ge 4s": 0.008, "Ge 4p": 0.14}}, "structure": {"cell": {"a": 10.248, "b": 4.044, "c": 9.667, "beta": 117.75}, "sites": [["Zr", "4i", 0.0039, 0, 0.1778], ["Zr", "4i", 0.1839, 0, 0.6033], ["Rh", "4i", 0.2822, 0, 0.1382], ["Ge", "4i", 0.3625, 0, 0.9288], ["Ge", "4i", 0.472, 0, 0.6188]], "relaxed_in": "r²SCAN", "starting_structure": "a calculated one, made by putting other elements into a structure from the Materials Project or the Crystallography Open Database and relaxing it with the learned potential PET-OMat"}, "ground_state": {"method": "r²SCAN", "program": "our DFT code", "energy_above_hull_meV_per_atom": 33, "magnetic_order": "none"}, "notes_on_the_results": {"notes": ["Within 1.5 eV of the Fermi level the density of states, per eV and atom and averaged over about 0.1 eV, is highest (0.72) at −1.05 eV. Within 1.5 eV of the Fermi level it is lowest (0.31) at +1.25 eV."]}, "run_times": {"this_property": ["Our DFT code, r²SCAN single point with density of states (10 atoms, 10×10×10 k-mesh, 18×18×18 k-mesh for the density of states): 2.1 min on 16 vCPUs (AMD EPYC)."]}}